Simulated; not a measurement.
{"formula": "La2YMgFe", "space_group": "P4/mmm", "property": "magnetic moments under pressure", "method": {"name": "r²SCAN, from cells of slightly less and more volume with the shape and atoms relaxed, at 0 K", "program": "dft", "known_error": "In our tests of r²SCAN on three strongly magnetic metals, the net moment's fall with pressure was within 12% of the measured one in two of them, but three times too small in YFe₂, and in 29 crystals whose d ln m/d ln V was 1 or more, another meta-GGA found no magnetic order in half, and typically differed by a factor of two in the rest."}, "notes": ["The remaining notes are on the crystal's structure and ground state.", "r²SCAN puts the magnetic metals Cr, Fe and Co too low in energy beside many of their compounds, so one that has been made can seem unstable, most of all where that element is among its competing phases."], "caution": "Some of these results are doubtful; see the notes after them.", "structure": {"cell": {"a": 5.171, "c": 5.542}, "sites": [["La", "2e", 0, 0.5, 0.5], ["Y", "1a", 0, 0, 0], ["Mg", "1c", 0.5, 0.5, 0], ["Fe", "1b", 0, 0, 0.5]], "relaxed_in": "r²SCAN", "starting_structure": "a calculated one from the Alexandria database"}, "values": {"log_moment_slope_with_log_volume": null, "hydrostatic_bulk_modulus_GPa": 37.1}, "ground_state": {"method": "r²SCAN", "program": "dft", "energy_above_hull_meV_per_atom": 195, "magnetic_order": "antiferromagnetic", "kind_of_order_is_decided_in_this_method": false}, "notes_on_the_results": {"notes": ["With 2% less and more volume (steps of 0.02 in ln V), and the shape and atoms relaxed, in the same magnetic order, the pressure changes by +0.76 and −0.72 GPa, which is a bulk modulus of 37.1 GPa. Each 1% of volume changes a by 0.37% and c by 0.25%.", "The moments are lost when squeezed, so no slope is given. From the squeezed cell to the stretched one, the integral of the spin density's size is 0.000, 0.084 and 0.151 μB per atom.", "Its elastic constants give a hydrostatic bulk modulus of 40.7 GPa instead, so the modulus and any slopes are rough.", "The remaining notes are on the crystal's structure and ground state.", "The magnetic order is undecided, since the lowest states are too close to rank with confidence. DFT often gives a metal weak moments that the real one lacks, so this one's may not be real."]}, "run_times": {"this_property": ["r²SCAN relaxation in a fixed cell, 9 runs (10 atoms, 294 k-points, spin-polarised, 1 step): 23 to 46 s each on 16 vCPUs, summing to 5.6 min."]}}